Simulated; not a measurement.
{"formula": "Mn4ZnSnC2", "space_group": "P-6m2", "property": "orbital make-up of the electronic states", "method": {"name": "r²SCAN, with Löwdin's projections of the states", "program": "our DFT code", "known_error": "In our tests on 61 crystals, our DFT code and VASP agreed within 0.05 eV on a centre and 1 point on a share nine times in ten, but another choice of orbitals often changes a share by 10 to 60% of itself, and typically moves a centre by 0.1 eV, or by 0.3 for an early metal's d and 0.7 for a metal's p."}, "notes": ["Our DFT code projects the states on free atoms' orbitals, made orthogonal by Löwdin's method, and our own script averages over energy, so counts and shares are approximate.", "A shell's centre is the mean energy of the middle 80% of its filled states, over all its element's atoms, and its marks are the means around their 10% and 90% points. Its count includes its share of the bonds, so a formally empty shell has one too.", "In our tests against measurement (in arXiv:1505.05245 and arXiv:2007.11150), r²SCAN put the d states of Zn and Cd 1.6 to 3.2 eV too high.", "Energies are from the Fermi level, and states are counted down to −12 eV, or −17 for Zn 3d, Sn 5s, Sn 5p and C 2p. A shell may have gaps between its marks, so its centre is a mean and needn't be a level. Weight in a distant band can pull a mark far out, and the centre too.", "Densities of states are of both spins, and are converged to about 5%, except beside narrow peaks and in dips. Those at the Fermi level are averaged over about 0.1 eV, so beside a steep edge they take in its tail.", "The rest of the states lies in shells that aren't named, such as most elements' outer s, or in no orbital, as between the atoms. Most metals' empty p shells aren't projected on, so their neighbours' counts and shares take in part of that weight.", "These states are calculated without spin–orbit coupling, which would split Sn 5p.", "The remaining notes are on the crystal's structure and ground state.", "r²SCAN puts grey tin, the reference for Sn, about 0.1 eV per atom too far below white tin, the metal (against the real difference in Mehl et al., arXiv:2010.07168). So a metal's formation energy can be about 0.1 eV too high for each Sn atom, as our fit to measured intermetallics also finds, with a wide scatter. That changes its energy above the hull only where elemental Sn is a competing phase.", "r²SCAN can give a metal moments that are too large, or that the real one lacks, and can choose the wrong order."], "structure": {"cell": {"a": 2.983, "c": 12.966}, "sites": [["Mn", "2g", 0, 0, 0.32], ["Mn", "2h", "1/3", "2/3", 0.1611], ["Zn", "1a", 0, 0, 0], ["Sn", "1d", "1/3", "2/3", 0.5], ["C", "2i", "2/3", "1/3", 0.2387]], "relaxed_in": "r²SCAN", "starting_structure": "a calculated one from the Open Quantum Materials Database"}, "values": {"filled_shells": {"Mn 3d": {"electrons_per_atom": 5.6, "centre_eV": -3.04, "lower_mark_eV": -5.7, "upper_mark_eV": -1.1}, "Zn 3d": {"electrons_per_atom": 10.0, "centre_eV": -7.2, "lower_mark_eV": -7.5, "upper_mark_eV": -6.8}, "Sn 5s": {"electrons_per_atom": 1.5, "centre_eV": -7.97, "lower_mark_eV": -12.0, "upper_mark_eV": -2.3}, "Sn 5p": {"electrons_per_atom": 2.9, "centre_eV": -4.66, "lower_mark_eV": null, "upper_mark_eV": -1.4}, "C 2p": {"electrons_per_atom": 3.4, "centre_eV": -5.31, "lower_mark_eV": -7.0, "upper_mark_eV": -3.2}}, "states_at_the_fermi_level_per_eV_per_atom": 0.35, "mean_states_per_eV_per_atom_in_ranges_from_the_fermi_level": {"−1.5 to 0 eV": 0.41, "−0.3 to 0 eV": 0.31, "0 to 0.3 eV": 0.5, "0 to 1.5 eV": 0.66}, "shares_at_the_fermi_level_percent": {"Mn 3d": 71, "Sn 5p": 6, "C 2p": 6, "Sn 5s": 4, "the rest": 13}, "states_at_the_fermi_level_per_eV_per_atom_of_its_element": {"Mn 3d": 0.49, "Zn 3d": 0.008, "Sn 5s": 0.12, "Sn 5p": 0.17, "C 2p": 0.082}}, "ground_state": {"method": "r²SCAN", "program": "our DFT code", "energy_above_hull_meV_per_atom": 102, "magnetic_order": "antiferromagnetic"}, "notes_on_the_results": {"notes": ["Part of Sn 5p lies far down, among the s bands, which pull its lower mark down to −9.8 eV, so that isn't given as a value.", "Within 1.5 eV of the Fermi level the density of states, per eV and atom and averaged over about 0.1 eV, is highest (0.97) at +0.65 eV. Within 1.5 eV of the Fermi level it is lowest (0.28) at −0.10 eV."]}, "run_times": {"this_property": ["Our DFT code, r²SCAN single point with density of states (16 atoms, 588 k-points, 1,875-point k-mesh for the density of states, spin-polarised): 57 s on 16 vCPUs (AMD EPYC)."]}}